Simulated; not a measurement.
{"formula": "CsDyZnTe3", "space_group": "Cmcm", "property": "the gap and the moments in a hybrid functional", "method": {"name": "a hybrid functional, starting from the crystal as relaxed in r²SCAN+rVV10", "program": "dft", "settings": {"hybrid": "B3LYP"}, "run_in": "B3LYP", "as_run": ["The DFT code calculated the crystal as relaxed in r²SCAN+rVV10, with no atom moved, in B3LYP, which has 20% exact exchange at every range, with parameters fitted to molecules."], "in_general": "Bands and any moments are made self-consistent in the hybrid from the ground state's magnetic order, with atoms held and without spin–orbit coupling. The less a crystal screens, the more exact exchange it needs. In our tests against 125 nonmagnetic solids' measured gaps, HSE06 was mostly nearer where PBE0 gave under 5 eV, which averaged 0.5 too wide. PBE0 was nearer above. Beyond 6.5 eV both fell short. The DFT code gives the levels and the moments, and our own scripts find the band edges among them.", "caveats": ["The 4f electrons of Dy are held in the core, so these bands lack their levels, some of which may really lie inside a gap.", "Spin–orbit coupling, which is left out, may narrow this gap. In our tests on 257 tellurides, pooled over methods from PBE and r²SCAN to hybrids and G₀W₀, it took 0.2 eV off the gap in the median, and up to 0.6.", "Our PAW files hold the 4f electrons of Dy in the core, as those of a trivalent ion, so its 4f moments and levels are left out unless a method treats that shell by name."]}, "notes": ["The DFT code calculated the crystal as relaxed in r²SCAN+rVV10, with no atom moved, in B3LYP, which has 20% exact exchange at every range, with parameters fitted to molecules.", "The 4f electrons of Dy are held in the core, so these bands lack their levels, some of which may really lie inside a gap."], "structure": {"cell": {"a": 4.376, "b": 16.74, "c": 11.604}, "sites": [["Cs", "4c", 0, 0.2556, 0.25], ["Dy", "4a", 0, 0, 0], ["Zn", "4c", 0, 0.5402, 0.25], ["Te", "4c", 0, 0.9419, 0.25], ["Te", "8f", 0, 0.377, 0.557]], "relaxed_in": "r²SCAN+rVV10", "starting_structure": "a measured one from the Crystallography Open Database"}, "values": {"band_gap_by_B3LYP_in_eV": 2.5}, "notes_on_the_results": {"notes": ["Band gap (B3LYP): 2.50 eV, direct, at Γ. Spin–orbit coupling, which is left out, may narrow this gap. In our tests on 257 tellurides, pooled over methods from PBE and r²SCAN to hybrids and G₀W₀, it took 0.2 eV off the gap in the median, and up to 0.6. r²SCAN+rVV10's own gap is 1.69 eV, and direct."]}, "run_times": {"this_calculation": ["B3LYP single point with band energies (12 atoms, 24 k-points, bands at 3 k-points): 4.5 min on 16 vCPUs (Intel Xeon)."]}}